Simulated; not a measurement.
{"material": "amorphous Ge₂₉Si₂₁Te₂₇Se₂₃", "family": "selector and phase-change alloys", "design": {"base": "Ge", "second": "Si", "second_percent": 21, "third": "Se", "third_percent": 23, "fourth": "Te", "fourth_percent": 27}, "nominal_atomic_percent": {"Ge": 29.0, "Se": 23.0, "Si": 21.0, "Te": 27.0}, "method": "One cell of this glass, which learned potentials quenched from the melt and DFT then relaxed. One cell's values scatter about the glass's. The melts were cooled under a load, which was chosen to bring six trial glasses near their measured densities. So fast a quench leaves more disorder than a real glass has, and the composition may really crystallise or unmix. VASP then calculated the cells in r²SCAN+rVV10 at one k-point, without spin. A cell counts as relaxed if no force is over 0.15 eV/Å. A learned potential proposes how the ions follow a strain or a field, and directions in which it slides are pinned. That can leave one cell's modulus a fifth too high. The moduli are Voigt's averages, an upper bound. Neighbours are counted within 0.4 Å of the sum of their covalent radii but not across four-membered rings, and their means are over the atoms. The mean bond length averages each kind of bond's median. The formation energy is from the elements' crystals and molecules, whose runs had their own cutoff and k-meshes, with no correction. The electrons' responses are plain r²SCAN's. The spectrum is of independent electrons on a finer mesh, with the empty bands raised by HSE06's shift. Tauc's line is fitted where α is 100,000 to 400,000 per cm. The index is at 1550 nm, from that spectrum alone. The index leaves out the defects' absorption, below the Tauc gap or under 0.25 eV in r²SCAN. A nearly gapless cell's index can be a fifth from the others'.", "check_against_measurements": {"summary": "Against measurements on chalcogenide films and glasses, this method's mean error, and its root-mean-square error in a change, were: density 3% low and 4% (32 cases, and 1 with no value); Young's modulus 14% low and 20% (32 cases); index 7% high and 11% (18 cases); dielectric constant κ 4% high and 24% (8 cases, and 2 with no value); Tauc gap 22% low and 29% (27 cases). Over amorphous materials of all sorts, they were 1% high and 2% for 50 bond lengths, and 1% high and 13% for 53 coordination numbers. Between like materials the Tauc gap did no better than predicting no change. There were too few cases to judge dielectric constant κ. No formation energy or thermal conductivity was compared.", "properties": {"density": {"bar": "met", "least_change_taken_as_resolved": "10%"}, "Young's modulus": {"bar": "missed, with an error in a change of 20%, against a bar of 13% and 44% for predicting no change", "least_change_taken_as_resolved": "22%"}, "refractive index": {"bar": "missed, with an error in a change of 11%, against a bar of 3.5% and 22% for predicting no change", "least_change_taken_as_resolved": "13%"}, "mean bond length": {"bar": "missed, with an error in a change of 2.7% among films, against a bar of 2% and 22% for predicting no change", "least_change_taken_as_resolved": "4%"}, "mean coordination number": {"bar": "missed, with an error in a change of 13% (15% among films), against a bar of 10% and 69% for predicting no change", "least_change_taken_as_resolved": "17%"}}, "failed": {"Tauc gap, between like materials": "an error in a change of 29%, against a bar of 9% and 24% for predicting no change"}}, "atoms_in_the_cell": {"Ge": 29, "Se": 23, "Si": 21, "Te": 27}, "density_g_per_cm3": 4.502, "youngs_modulus_gpa": 27.722, "mean_coordination": 2.96, "mean_bond_length_angstrom": 2.507, "formation_energy_ev_per_atom": -0.059, "static_dielectric_constant": 16.912, "refractive_index": 3.443, "tauc_gap_ev": 0.836, "bulk_modulus_gpa": 19.613, "shear_modulus_gpa": 10.962, "electronic_dielectric_constant": 10.436, "hse06_gap_between_levels_at_gamma_ev": 0.966, "failures": [], "structure_from_the_learned_potential": {"cubic_cell_side_angstrom": 14.372, "positions_angstrom": {"Ge": [[6.572, 6.209, 7.5], [10.161, 9.077, 4.254], [9.313, 11.268, 9.864], [4.973, 12.892, 3.68], [6.304, 9.746, 5.981], [11.015, 10.069, 12.576], [6.124, 13.703, 7.475], [3.336, 3.361, 7.151], [7.564, 13.332, 13.691], [8.695, 9.257, 6.213], [1.364, 13.179, 3.609], [1.484, 0.386, 9.142], [3.106, 12.93, 14.093], [4.763, 1.42, 8.21], [13.234, 13.584, 6.186], [9.082, 9.305, 2.064], [4.807, 12.252, 10.39], [8.126, 2.76, 6.085], [3.064, 11.263, 7.29], [3.482, 8.476, 3.221], [7.938, 7.666, 9.842], [9.601, 1.137, 13.018], [4.447, 0.415, 0.711], [12.747, 6.067, 7.782], [11.428, 2.102, 5.715], [5.136, 11.907, 6.102], [1.071, 2.522, 7.956], [12.744, 1.999, 11.087], [3.027, 7.771, 6.789]], "Se": [[13.102, 2.11, 13.465], [9.523, 3.097, 0.135], [6.815, 10.095, 2.157], [2.49, 3.698, 2.163], [13.906, 11.512, 13.933], [11.31, 0.143, 7.721], [0.892, 5.652, 13.053], [6.965, 1.147, 12.463], [3.673, 0.485, 10.245], [6.192, 3.738, 0.985], [2.52, 9.059, 13.224], [0.679, 7.699, 1.849], [7.862, 14.357, 5.855], [13.558, 10.672, 3.103], [4.051, 6.608, 0.578], [10.201, 7.086, 8.781], [0.836, 0.397, 1.769], [1.491, 13.129, 7.312], [12.588, 4.551, 1.573], [3.712, 3.349, 12.903], [5.867, 3.104, 5.073], [11.122, 4.21, 7.109], [11.09, 12.116, 11.171]], "Si": [[5.854, 8.786, 3.825], [8.819, 6.916, 6.935], [5.292, 8.234, 7.559], [6.046, 4.823, 9.393], [11.326, 6.954, 4.237], [9.996, 5.438, 5.446], [9.886, 10.982, 7.47], [0.614, 10.049, 12.501], [5.747, 5.353, 5.387], [13.015, 7.894, 0.774], [11.617, 3.745, 14.04], [9.824, 13.237, 6.519], [1.909, 7.181, 0.011], [4.028, 4.315, 0.586], [11.5, 6.553, 1.915], [12.617, 10.228, 0.997], [13.303, 6.853, 13.028], [5.441, 2.155, 13.863], [2.825, 1.413, 2.174], [11.748, 10.823, 4.503], [2.636, 9.809, 9.221]], "Te": [[10.224, 2.208, 10.604], [1.204, 7.803, 8.693], [1.67, 11.544, 10.778], [10.298, 11.329, 0.797], [7.204, 5.689, 11.444], [6.751, 14.183, 1.837], [8.448, 9.563, 11.699], [13.896, 14.059, 10.689], [12.374, 10.588, 6.989], [6.966, 2.504, 9.115], [14.048, 3.874, 9.708], [11.437, 5.459, 12.151], [7.065, 6.56, 3.578], [14.163, 1.889, 5.692], [3.153, 11.558, 2.12], [3.269, 6.01, 4.848], [3.364, 0.574, 4.529], [5.312, 11.775, 13.008], [13.404, 8.592, 11.17], [3.55, 4.795, 9.411], [7.461, 13.206, 9.757], [4.955, 9.036, 9.948], [13.59, 6.845, 5.29], [9.342, 3.735, 3.742], [10.897, 13.214, 4.191], [2.057, 9.731, 5.312], [9.406, 7.168, 0.568]]}}, "structure_relaxed_by_dft": {"cubic_cell_side_angstrom": 14.318, "positions_angstrom": {"Ge": [[6.683, 6.328, 7.561], [10.127, 9.075, 4.109], [8.937, 10.648, 9.58], [5.165, 12.714, 3.513], [6.303, 9.757, 5.886], [10.576, 9.768, 12.548], [6.085, 13.619, 7.372], [3.325, 3.297, 7.041], [7.49, 13.245, 13.395], [8.719, 9.393, 6.081], [1.503, 13.14, 3.69], [1.408, 0.38, 9.101], [2.98, 12.921, 14.0], [4.741, 1.357, 8.087], [13.189, 13.687, 5.964], [9.022, 9.151, 1.949], [4.715, 12.274, 10.146], [8.163, 2.707, 6.176], [3.066, 11.268, 7.352], [3.401, 8.442, 3.293], [7.803, 7.763, 10.34], [9.533, 1.083, 13.059], [4.433, 0.422, 0.621], [12.553, 6.142, 7.944], [11.434, 2.318, 5.555], [5.04, 11.864, 5.976], [1.057, 2.567, 7.993], [12.69, 1.927, 11.103], [3.067, 7.773, 6.845]], "Se": [[13.023, 1.899, 13.501], [9.523, 3.019, 0.292], [6.745, 9.946, 2.009], [2.545, 3.698, 2.221], [13.829, 11.437, 13.819], [11.24, 0.324, 7.46], [0.974, 5.587, 13.058], [6.972, 1.24, 12.316], [3.608, 0.528, 10.184], [6.212, 3.686, 1.02], [2.518, 9.033, 13.206], [0.669, 7.622, 1.902], [7.767, 0.09, 5.693], [13.57, 10.737, 3.025], [4.097, 6.641, 0.693], [10.334, 7.358, 8.755], [0.866, 0.453, 1.923], [1.504, 13.154, 7.226], [12.648, 4.453, 1.643], [3.733, 3.448, 12.861], [5.885, 3.172, 5.192], [11.005, 4.276, 7.16], [10.726, 11.595, 10.916]], "Si": [[5.807, 8.735, 3.771], [8.887, 7.135, 6.984], [5.332, 8.292, 7.538], [6.157, 4.791, 9.346], [11.325, 6.97, 4.232], [9.945, 5.569, 5.499], [9.815, 11.167, 7.317], [0.577, 9.939, 12.444], [5.842, 5.433, 5.465], [12.959, 7.799, 0.805], [11.626, 3.616, 14.095], [9.78, 13.311, 6.26], [1.942, 7.153, 0.07], [4.068, 4.343, 0.635], [11.474, 6.422, 1.956], [12.613, 10.145, 0.973], [13.298, 6.749, 13.023], [5.451, 2.186, 13.763], [2.907, 1.42, 2.197], [11.705, 10.857, 4.346], [2.633, 9.718, 9.235]], "Te": [[10.175, 2.205, 10.66], [1.276, 7.67, 8.805], [1.571, 11.444, 10.7], [10.264, 11.174, 0.707], [7.141, 5.472, 11.533], [6.852, 14.125, 1.549], [7.936, 9.194, 12.538], [13.682, 13.922, 10.541], [12.306, 10.746, 6.826], [6.978, 2.433, 8.956], [14.017, 3.828, 9.843], [11.451, 5.289, 12.161], [7.088, 6.544, 3.551], [14.179, 2.096, 5.632], [3.157, 11.488, 2.083], [3.334, 6.005, 4.925], [3.598, 0.506, 4.481], [5.156, 11.818, 12.815], [13.329, 8.464, 11.152], [3.652, 4.704, 9.311], [7.385, 13.011, 9.592], [5.062, 9.154, 9.909], [13.484, 6.976, 5.461], [9.281, 3.864, 3.769], [10.897, 13.281, 3.947], [1.987, 9.718, 5.402], [9.382, 6.953, 0.564]]}}, "run_times": ["melt and quench on a learned NEP in LAMMPS, and an anneal on PET-MAD-S 1.6, 6 runs (100 atoms): 1,231 to 1,301 s each on 4 vCPUs (AMD EPYC).", "r²SCAN+rVV10 relaxation in VASP, 6 runs (100 atoms): 384 to 1,378 s each on 16 vCPUs (AMD EPYC).", "r²SCAN response to a field in VASP, 4 runs (100 atoms): 1,040 to 3,970 s each on 16 vCPUs (AMD EPYC, Intel Xeon).", "r²SCAN+rVV10 force constants in VASP, 4 runs (100 atoms): 590 to 805 s each on 16 vCPUs (AMD EPYC).", "r²SCAN+rVV10 elastic constants in VASP, 6 runs (100 atoms): 520 to 1,258 s each on 16 vCPUs (AMD EPYC, Intel Xeon).", "HSE06 levels in VASP, 4 runs (100 atoms): 132 to 255 s each on 16 vCPUs (AMD EPYC, Intel Xeon).", "r²SCAN optical spectrum in VASP, 4 runs (100 atoms): 382 to 1,170 s each on 16 vCPUs (AMD EPYC, Intel Xeon)."]}